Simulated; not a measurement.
{"formula": "Li2AuSn", "space_group": "F-43m", "property": "relaxed structure and formation energy", "method": {"name": "r²SCAN", "program": "our DFT code", "known_error": "On alloys and other crystals with few anions or none in our tests, it missed measured formation enthalpies by 0.05 eV per atom and volumes by 1.5% on average. Its competing phases and elements may have used one too. Put on one zero, their energies agreed within 0.13 meV per atom in nine of ten, but about one magnetic run in fifty ended in another state."}, "notes": ["A learned potential took the relaxation's first steps, and DFT finished it. No distortion of lower symmetry was looked for, except any that an order of spins or orbitals brings, so the crystal may be unstable against one.", "The values with spin–orbit coupling rest on a further run, with no atom moved. All the others leave it out. In our tests on six compounds, our DFT code and VASP differed by 0.01 eV per atom on average in the coupling's effect on the formation energy.", "The hull is built from a list of measured and predicted phases of these elements, in the same method. Most of those were relaxed by a learned potential and then loosely by DFT, which in a few left the potential's cell as it was.", "In our tests the cohesive energies of 22 transition metals missed by 0.4 eV per atom on average, and a compound carries its elements' errors in proportion.", "The states at the Fermi level are averaged over about 0.1 eV.", "A label such as Li1 counts that element's sites, in the structure's order.", "The formation energy is relative to bcc Li, fcc Au and grey Sn.", "Our list of phases has no other structure of this formula, so none was compared.", "r²SCAN puts grey tin, the reference for Sn, about 0.1 eV per atom too far below white tin, the metal (against the real difference in Mehl et al., arXiv:2010.07168). So a metal's formation energy can be about 0.1 eV too high for each Sn atom, as our fit to measured intermetallics also finds, with a wide scatter. That changes its energy above the hull only where elemental Sn is a competing phase."], "structure": {"cell": {"a": 6.478}, "sites": [["Li", "4a", 0, 0, 0], ["Li", "4c", 0.25, 0.25, 0.25], ["Au", "4b", 0.5, 0.5, 0.5], ["Sn", "4d", 0.75, 0.75, 0.75]], "relaxed_in": "r²SCAN", "before_relaxation": {"source": "a measured one from the Crystallography Open Database", "space_group": "F-43m", "cell": {"a": 6.438}, "sites": [["Li", "4a", 0, 0, 0], ["Li", "4c", 0.25, 0.25, 0.25], ["Au", "4b", 0.5, 0.5, 0.5], ["Sn", "4d", 0.75, 0.75, 0.75]]}}, "values": {"formation_energy_eV_per_atom": -0.548, "energy_above_hull_meV_per_atom": 0, "cohesive_energy_eV_per_atom": 3.01, "band_gap_eV": 0.0, "states_at_fermi_level_per_eV_per_atom": 0.24, "unenhanced_sommerfeld_coefficient_mJ_per_K2_per_mol_of_atoms": 0.58, "density_g_per_cm3": 8.05, "volume_Å3_per_atom": 16.99, "magnetic_order": "none", "formation_energy_with_spin_orbit_eV_per_atom": -0.559, "band_gap_with_spin_orbit_eV": 0.0, "states_at_fermi_level_with_spin_orbit_per_eV_per_atom": 0.25, "dimensions_of_bonding": 3, "is_polar": false, "nearest_neighbours_Å": {"Li–Au": 2.81, "Li–Li": 2.81, "Li–Sn": 2.81}, "neighbours": {"Li1": "4 Li at 2.81 Å, 4 Sn at 2.81 Å and 6 Au at 3.24 Å", "Li2": "4 Au at 2.81 Å, 4 Li at 2.81 Å and 6 Sn at 3.24 Å", "Au": "10 Li (4 at 2.81 and 6 at 3.24 Å) and 4 Sn at 2.81 Å", "Sn": "10 Li (4 at 2.81 and 6 at 3.24 Å) and 4 Au at 2.81 Å"}, "lowest_mixture_of_other_formulas": [{"formula": "Li3AuSn", "space_group": "R3m", "share_of_atoms": 0.417, "formation_energy_eV_per_atom": -0.497, "structure_is_by_analogy": true}, {"formula": "Li2AuSn2", "space_group": "I4_1/amd", "share_of_atoms": 0.417, "formation_energy_eV_per_atom": -0.47, "structure_is_from": "the Materials Project"}, {"formula": "LiAu", "space_group": "Pm-3m", "share_of_atoms": 0.167, "formation_energy_eV_per_atom": -0.531, "structure_is_from": "the Materials Project"}], "energy_above_that_mixture_meV_per_atom": -56}, "measured": ["Measured at an unlisted temperature: a = 6.438 Å (Zeitschrift für Metallkunde 59, 47, 1968; COD 1510220). The relaxed volume is 1.9% larger.", "Measured: volume 16.68 Å³/atom (diffraction)."], "notes_on_the_results": {"notes": ["The relaxed crystal is itself among the listed phases, one from the Materials Project, and the Materials Project or the COD lists a sample in its space group.", "No moments survive from a start with parallel spins."]}, "run_times": {"relaxation_and_ground_state": ["Our DFT code, r²SCAN single point, 3 runs (4 atoms): from 4 s (5×5×5 k-mesh, spin-polarised) to 5 s (8×8×8 k-mesh, spin-polarised, light settings) on 4 vCPUs (Intel Xeon), summing to 13 s.", "Our DFT code, r²SCAN relaxation, 2 runs (4 atoms): 5 s (8×8×8 k-mesh, 4 steps) and 9 s (15×15×15 k-mesh, 5 steps) on 4 vCPUs.", "Our DFT code, r²SCAN single point with band energies (4 atoms, 9×9×9 k-mesh, bands at 108 k-points): 10 s on 4 vCPUs (AMD EPYC 7R43).", "Our DFT code, r²SCAN single point with density of states (4 atoms, 2,000 k-points): 5 s on 4 vCPUs (AMD EPYC 9R45).", "Our DFT code, r²SCAN+SOC single point with density of states (4 atoms, 2,000 k-points): 24 s on 4 vCPUs (Intel Xeon Platinum 8259CL).", "Together these used 4.4 vCPU-minutes."]}}